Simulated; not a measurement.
{"material": "amorphous Zr₇₅Al₁₅Ta₁₀ oxide", "nominal_atomic_percent": {"Al": 5.04, "O": 66.39, "Ta": 3.36, "Zr": 25.21}, "how_its_cells_were_made": "The learned potential PET-MAD-S 1.6 cooled 6 melts of about 99 atoms (starting temperature 3500 to 4200 K) at 76 to 93 K/ps, with its pressure corrected to DFT's, to 45% of their starting temperature, and then to 300 K in a few ps. VASP, in r²SCAN+rVV10 without spin, then relaxed each glass's atoms and volume at 0 K. Springs kept the hot anions from pairing. So fast a quench leaves more disorder than a real glass has, and the composition may really crystallise or unmix.", "cell": "Number 1 of 6. One cell's values scatter about the glass's.", "atoms_in_the_cell": {"Al": 5, "O": 65, "Ta": 3, "Zr": 25}, "structure": {"method": "A learned potential's quench, last relaxed in r²SCAN+rVV10 by our DFT code.", "cubic_cell_side_angstrom": 10.724, "positions_angstrom": {"Al": [[8.44, 5.77, 4.91], [8.39, 7.02, 7.49], [10.36, 1.06, 5.77], [4.72, 0.52, 6.13], [1.19, 5.01, 0.79]], "O": [[9.67, 1.64, 4.15], [1.87, 9.58, 0.06], [5.99, 9.04, 10.51], [8.43, 3.41, 9.54], [4.26, 0.24, 10.07], [0.22, 3.86, 10.5], [9.03, 8.67, 4.51], [0.89, 4.65, 2.49], [9.2, 1.04, 10.71], [6.28, 0.08, 6.82], [3.61, 6.68, 6.87], [2.27, 2.36, 3.93], [6.2, 6.09, 1.5], [1.73, 6.74, 8.63], [4.25, 7.2, 0.28], [3.0, 8.28, 4.42], [3.16, 6.06, 2.61], [7.17, 2.72, 7.17], [2.75, 4.93, 10.72], [0.03, 2.2, 1.96], [0.43, 7.58, 2.77], [9.47, 6.06, 6.32], [0.31, 6.47, 0.16], [8.64, 4.92, 0.88], [1.23, 9.47, 8.08], [2.18, 1.74, 7.68], [8.0, 2.74, 2.26], [7.32, 6.94, 5.93], [3.62, 8.69, 9.08], [0.56, 2.68, 5.67], [7.15, 0.07, 9.23], [5.48, 3.6, 1.69], [6.6, 9.83, 3.86], [5.65, 7.42, 8.48], [5.34, 8.64, 5.89], [8.09, 7.97, 0.77], [9.46, 4.36, 4.14], [1.14, 1.3, 10.01], [7.75, 6.01, 8.96], [8.33, 6.44, 3.25], [3.74, 10.29, 7.24], [10.05, 1.52, 7.61], [4.35, 2.19, 6.26], [8.69, 0.2, 5.96], [5.3, 5.27, 9.86], [4.12, 9.7, 2.34], [6.93, 4.76, 4.53], [5.36, 7.11, 3.81], [10.02, 9.43, 10.54], [7.78, 8.73, 7.69], [9.92, 7.19, 8.53], [6.73, 0.58, 1.42], [3.93, 0.02, 4.64], [0.96, 10.62, 5.49], [5.89, 4.88, 7.1], [10.34, 4.53, 8.12], [6.45, 1.79, 4.41], [1.38, 4.95, 5.09], [1.02, 7.51, 5.79], [4.22, 4.51, 5.18], [5.64, 2.58, 9.64], [9.07, 10.2, 2.14], [1.38, 10.61, 2.56], [3.56, 1.55, 1.64], [2.05, 4.26, 7.6]], "Ta": [[2.86, 0.76, 3.15], [4.87, 8.86, 3.96], [0.17, 3.27, 3.77]], "Zr": [[0.62, 8.18, 9.62], [2.51, 0.13, 8.9], [4.29, 5.25, 1.23], [9.6, 5.42, 9.76], [1.73, 6.6, 3.85], [2.62, 3.29, 5.94], [0.27, 0.23, 0.85], [5.32, 1.79, 0.65], [0.68, 2.79, 8.54], [3.74, 6.54, 8.88], [7.88, 0.93, 3.34], [7.34, 4.74, 2.45], [6.5, 7.03, 10.46], [5.59, 9.43, 8.37], [3.9, 9.17, 0.4], [5.25, 6.36, 5.81], [0.75, 5.86, 6.98], [5.93, 3.33, 5.59], [9.28, 2.88, 0.7], [7.95, 10.02, 0.27], [7.53, 9.16, 5.68], [9.28, 8.11, 2.65], [2.04, 9.19, 6.11], [8.04, 1.05, 7.73], [6.64, 4.06, 8.79]]}}, "density": {"method": "The volume that VASP's r²SCAN+rVV10 gave after the learned potential's quench.", "known_error": "It was 4% from the measured density (root mean square) in 45 oxide glasses and dense films.", "g_per_cm3": 5.38}, "thermal_conductivity": {"method": "Calculated by the harmonic theory of Allen and Feldman, in r²SCAN+rVV10 without spin, by our plane-wave PAW DFT code. That relaxed the cell's atoms again at its volume, to 0.003 eV/Å, and found its force constants by perturbation theory, at 500 eV and Γ. They were interpolated to 4×4×4 wavevectors, with the long-ranged forces of the Born charges. A mode's diffusivity sums its couplings to the others by the heat flux, and we gave that sum's delta function a Gaussian's standard deviation of 1.2 meV, which is four spacings of the lower half of the modes. The modes have Bose–Einstein statistics, and the structure is frozen at every temperature. Anharmonicity, the long free paths of sound waves, any electrons' heat and a film's interfaces are left out.", "known_error": "It usually reads low, and it failed its check on films. For about 55 bulk oxide glasses at room temperature, it gave a median 0.8 of the measured value, and 0.65 to 1.1 for eight in ten. About a quarter of those were measured as diffusivities, which we multiplied by our own heat capacities. For 19 oxide and nitride films the median was 0.8 too, but that range was 0.5 to 1.6, and it predicted the changes between one laboratory's films no better than assuming none. In–Zn and In–Ga–Zn oxides read 0.45 to 0.75, and no oxide of Hf or Zr could be checked. Other temperatures are nearly unchecked, and the cold values can be much lower still, as Si₃N₄'s was at 100 K.", "at_300_k_w_per_m_k": 0.96, "along_x_y_and_z_at_300_k_w_per_m_k": [0.921, 1.05, 0.905], "by_temperature_w_per_m_k": {"100 K": 0.449, "150 K": 0.643, "200 K": 0.785, "250 K": 0.887, "300 K": 0.96, "400 K": 1.05, "500 K": 1.1, "600 K": 1.14}}, "dielectric_response": {"method": "Perturbation theory in r²SCAN+rVV10 by our DFT code, on a shifted 2×2×2 mesh, with the ions' part from the harmonic modes at Γ. One soft mode can dominate that part in a cell.", "known_error": "These weren't themselves checked against measurements. In 356 oxide cells both constants were a median 2% above those of a method in VASP, whose static constant erred by about 25% against measured oxides. That one was 1.6 to 1.8 times too high for five of nine films with much La or Zr, and only 0.4 to 0.6 of the four highest measured constants, those of Nb₂O₅, SrTa₂O₆, LaLuO₃ and a bismuth borate.", "electronic_dielectric_constant": 4.35, "static_dielectric_constant": 19.8, "mean_born_charges_e": {"Al": 3.13, "O": -2.45, "Ta": 5.63, "Zr": 5.07}}, "run_times": ["r²SCAN+rVV10 relaxation, perturbation theory with a field and Allen–Feldman sums in our DFT code (98 atoms): 484 s on 16 vCPUs (AMD EPYC)."]}